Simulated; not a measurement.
{"title": "H₂Se(g) → SeH* + H*, at the two atoms of one dimer (bare Si and bare Si) on otherwise H-covered Si(001)-2×1", "sort": "dissociative adsorption", "process": "epitaxy on Si from the vapour, or its doping, pretreatment or contamination", "equation": "H₂Se(g) → SeH* + H*", "surface": "H-covered Si(001)-2×1: rows of dimers, eight to a cell. Each dangling bond bears H, except at the reacting site. The site is the two atoms of one dimer (Si and Si), which are bare. What it costs to uncover a site isn't counted. In the equation, * marks a group on the surface.", "molecules": ["hydrogen selenide"], "series": [{"series": "dissociative adsorption, as the reaction changes (crystal: Si; face: (001)-2×1; cover of the other sites: H; at the two atoms of one dimer (bare Si and bare Si))", "what_changes": "the reaction", "here": "H₂Se(g) → SeH* + H*"}, {"series": "dissociative adsorption, as the cover of the other sites changes (reaction: H₂Se(g) → SeH* + H*; crystal: Si; face: (001)-2×1; at the two atoms of one dimer (bare Si and bare Si))", "what_changes": "the cover of the other sites", "here": "H"}, {"series": "dissociative adsorption, as the crystal changes (reaction: H₂Se(g) → SeH* + H*; face: (001)-2×1; cover of the other sites: H; site: the two atoms of one dimer)", "what_changes": "the crystal", "here": "Si, at the two atoms of one dimer (bare Si and bare Si)"}, {"series": "dissociative adsorption, as the face changes (reaction: H₂Se(g) → SeH* + H*; crystal: Si; cover of the other sites: H)", "what_changes": "the face", "here": "(001)-2×1, at the two atoms of one dimer (bare Si and bare Si)"}, {"series": "dissociative adsorption, as the site changes (reaction: H₂Se(g) → SeH* + H*; crystal: Si; face: (001)-2×1; cover of the other sites: H)", "what_changes": "the site", "here": "at the two atoms of one dimer (bare Si and bare Si)"}], "method": {"slab": "The slab has 7 atomic layers, and was built at the bulk's r²SCAN+rVV10 lattice constants. Its lowest two layers are held, as is the underside's ending of H. The top's reconstruction and cover were chosen, and weren't tested against others. For this record DFT relaxed all but the 64 held atoms of the slab's 158 (Si₁₁₂H₄₆), in a periodic cell of 15.37 by 15.37 Å at 90° (2.36 nm²) that is 25 Å high.", "dft": "Plane-wave PAW DFT in our DFT code, with a cutoff of 510 eV (around which the plane waves fade out), the single k-point (0.25, 0.25), Gaussian smearing of 0.02 eV and a dipole correction. Each gas is one molecule in a box, at the same cutoff. Structures were converged on r²SCAN+rVV10's own forces, to 0.03 eV/Å unless a doubt says otherwise, by our optimiser, in which a learned potential only chooses the next point. Each energy is then a single point with a search for lower electronic states, magnetic ones included. The values in HSE06-D3(BJ), rev-vdW-DF2 and RPBE are such single points on r²SCAN+rVV10's structures, and not those methods' own minima or saddles. RPBE has no dispersion term, so can put a state that dispersion binds, as it does a large adsorbed molecule, far too high.", "search": "Paths were searched with the potential PET-MAD (PET-MAD-S 1.6, learned from r²SCAN without spin), with D3(BJ) added. From 2 choices of reacting atoms it relaxed 107 poses with the bonds half made, tried to climb from 13 of them to saddles, and drove the bonds from 10 other starts, and found 13 paths, repeats included. One of the lowest paths was then tried in DFT. A lower path, or another reaction altogether, may exist. Any barrier between the gas and the path's start wasn't searched for in DFT.", "clusters": "A value “on a cluster” is the slab's in HSE06-D3(BJ), plus the named method's less HSE06-D3(BJ)'s on H14SeSi9, which is cut from each structure around the reacting atoms, with H on its 12 cut bonds. A gas is its own cluster. Those runs are our DFT code's, all-electron and scalar-relativistic, with the functionals in x2c-TZVPPall with added diffuse functions, and with no counterpoise correction. CCSD(T) is on restricted Hartree–Fock orbitals, with a frozen core and frozen natural orbitals, in x2c-TZVPPall, and MP2 adds the step to x2c-QZVPPall with diffuse functions, without extrapolating. Whatever the cluster leaves out, such as most of a molecule's binding by dispersion, stays the hybrid's. As a test of the cut, the change from r²SCAN+rVV10 to HSE06-D3(BJ) in the reaction energy differs by 0.02 eV between cluster and slab, or 1% of that value.", "zero_point_terms": "They are harmonic, from the vibrations of 9 atoms at and around the reacting bonds, with all the others held. Each is for r²SCAN+rVV10's own states, and needn't suit a method whose value is between others.", "warnings": "The optimiser's points go through the program's interface for dynamics, which can warn of a trajectory's energy whenever the search jumps to an unrelated structure. A real change of electronic state at a given structure shows against its single point, and is then listed as a doubt."}, "known_errors": ["This sort of step missed our check against measurements. Against 3 measured activation energies of hydrides' and HCl's sticking on Si(001) and Ge(001), with zero-point terms added and the lowest of our mechanisms for each, r²SCAN+rVV10 was off by 0.33 eV on average (98% of their mean size), and too low in each. On the same structures the error was 0.26 eV (77%) in HSE06-D3(BJ), 0.21 eV (62%) in rev-vdW-DF2, 0.19 eV (57%) in RPBE. An apparent activation energy of sticking is only a rough measure of the saddle's energy from the gas.", "In 94 random steps of this kind, a second search with two to four times the tries found a path more than 0.1 eV lower, or one with no barrier, in 6, where barriers averaged 1.0 eV. Six slower ones hadn't ended, and neither search can find a mechanism that wasn't among its routes.", "On our structures, mostly of non-metals, VASP's single points repeated 133 of r²SCAN+rVV10's barriers to 0.008 eV on average (1% of their mean size), and 159 reaction energies to 0.012 eV (1%). A finer k-mesh moved such values by under 0.01 eV on average (under 1%), and by 0.17 eV at most.", "Energies are electronic ones, extrapolated to no smearing, with no zero-point, thermal or entropy terms and no spin–orbit coupling. They hold for this slab and coverage, and the slab's size wasn't varied for this case."], "reacting_bonds": {"site_and_mechanism": "SeH goes to a surface Si atom and H to the other", "bonds_to_form": ["Se159–Si11", "H160–Si12"], "bonds_to_break": ["Se159–H160"]}, "outcome": "No barrier was found along this path. DFT followed it downhill to the reacted state. It starts 0.19 eV below the reactants apart, with the gas's nearest atom 3.0 Å from one of the surface's. That took a rough scan of the bonds' lengths out of a shallow minimum, which rose by no more than 0.03 eV. The gas can also stay whole, as the adsorbed complex, and the barrier from that is unknown.", "values": [{"quantity": "barrier from the path's start to its end", "definition": "No saddle was found, in r²SCAN+rVV10. The other methods didn't test that.", "eV": {"r²SCAN+rVV10": 0.0}}, {"quantity": "adsorption energy", "definition": "The energy of the adsorbed complex less that of the reactants apart. It's negative where the gas binds. In that state Si11–Se159 formed already, though none of the step's bonds has parted. Only places near the reacting sites were searched.", "eV": {"r²SCAN+rVV10": -0.79, "CCSD(T) on a cluster": -0.74, "HSE06-D3(BJ)": -0.92, "rev-vdW-DF2": -0.75, "RPBE": -0.34, "ωB97M-V on a cluster": -0.85}, "agreement": "The slab's 3 methods with dispersion agree on the sign, and span 0.17 eV, or 22% of r²SCAN+rVV10's value. RPBE, without dispersion, has the same sign as r²SCAN+rVV10.", "zero_point_term_to_add_eV": {"r²SCAN+rVV10": 0.07}}, {"quantity": "reaction energy", "definition": "The energy of the path's end less that of the reactants apart. It's negative where the step releases energy. The product is the minimum in which this path ends, and may not be the lowest.", "eV": {"r²SCAN+rVV10": -2.89, "CCSD(T) on a cluster": -2.88, "HSE06-D3(BJ)": -2.94, "rev-vdW-DF2": -2.65, "RPBE": -2.27, "ωB97M-V on a cluster": -2.96}, "agreement": "The slab's 3 methods with dispersion agree on the sign, and span 0.29 eV, or 10% of r²SCAN+rVV10's value. RPBE, without dispersion, has the same sign as r²SCAN+rVV10.", "zero_point_term_to_add_eV": {"r²SCAN+rVV10": 0.08}}], "notes": ["HSE06-D3(BJ)'s values, and those on a cluster that build on them, are less sure, since the program warned of the surface before the step (dispersion reference change)."], "states": {"about": "All of these are r²SCAN+rVV10's, unless a key names another method. An atom's number is its place in the cell, and a bonded neighbour is any atom within about 1.3 times the sum of the covalent radii, which at a saddle can be a mere contact. Energies count from the surface before the step, with any arriving gas far away. Stiff vibrations are the harmonic ones above 1300 cm⁻¹, of the atoms around the reacting bonds alone. Bader's charges are left out where their basins were doubtful, and on a slab with covalent bonds between like atoms, where their signs can mislead. Löwdin's are on another scale, and are too positive by the electrons that their orbitals miss, as their mean shows. A slab's gap and edges are those of the whole thin slab at its k-points, surface states and underside included, so they aren't the material's own. Those points omit Γ, so they can overstate even the slab's gap, and serve only to compare states. Where a molecule has no bound empty level, its LUMO is a state of its box. The dipole is the whole cell's, and is positive where its positive end is on top.", "in_order": [{"state": "the surface before the step", "is": "a minimum", "bonded_neighbours_Å": {"Si11": "Si12 2.30, Si23 2.38, Si27 2.38", "Si12": "Si11 2.30, Si28 2.33, Si24 2.33"}, "loewdin_charges_e": {"Si11": -0.14, "Si12": 0.22, "mean of all atoms": 0.04}, "gap_eV": {"r²SCAN+rVV10": 1.17, "HSE06-D3(BJ)": 1.56}, "band_edges_from_the_vacuum_eV": {"r²SCAN+rVV10": {"highest_filled": -5.15, "lowest_empty": -3.97}, "HSE06-D3(BJ)": {"highest_filled": -5.33, "lowest_empty": -3.77}}, "dipole_e_Å": 0.14}, {"state": "the arriving gas", "is": "a molecule of H₂Se", "lengths_Å": {"Se159–H160": 1.46}, "stiff_vibrations_per_cm": [2427, 2441], "bonded_neighbours_Å": {"Se159": "H161 1.46, H160 1.46", "H160": "Se159 1.46"}, "loewdin_charges_e": {"Se159": -0.11, "H160": 0.12, "mean of all atoms": 0.04}, "homo_lumo_gap_eV": {"r²SCAN+rVV10": 5.63, "HSE06-D3(BJ)": 5.88}}, {"state": "the adsorbed complex", "is": "a minimum off the path, the lowest that was found with the gas whole, which may lie at another site", "energy_eV": -0.79, "lengths_Å": {"Se159–H160": 1.47, "Se159–Si11": 2.53, "Se159–Si23": 3.81}, "stiff_vibrations_per_cm": [2305, 2354], "bonded_neighbours_Å": {"Si11": "Si27 2.35, Si23 2.35, Si12 2.39, Se159 2.53", "Si23": "Si11 2.35, Si39 2.36, Si7 2.36, Si38 2.38", "Se159": "H160 1.47, H161 1.48, Si11 2.53", "H160": "Se159 1.47"}, "loewdin_charges_e": {"Si11": 0.17, "Si23": -0.02, "Se159": 0.26, "H160": 0.14, "mean of all atoms": 0.04}, "gap_eV": {"r²SCAN+rVV10": 1.59, "HSE06-D3(BJ)": 2.0}, "dipole_e_Å": 0.54}, {"state": "the path's start", "is": "no minimum, but the point from which DFT's free relaxation began, as the potential's search placed it", "energy_eV": -0.19, "lengths_Å": {"Se159–Si11": 4.27, "H160–Si12": 3.04, "Se159–H160": 1.47}}, {"state": "the path's end", "is": "a minimum", "energy_eV": -2.89, "lengths_Å": {"Se159–Si11": 2.3, "H160–Si12": 1.49, "Se159–H160": 3.97}, "stiff_vibrations_per_cm": [2161, 2381], "bonded_neighbours_Å": {"Si11": "Se159 2.30, Si23 2.35, Si27 2.35, Si12 2.42", "Si12": "H160 1.49, Si24 2.36, Si28 2.36, Si11 2.42", "Se159": "H161 1.47, Si11 2.30", "H160": "Si12 1.49"}, "loewdin_charges_e": {"Si11": 0.21, "Si12": 0.14, "Se159": -0.16, "H160": -0.04, "mean of all atoms": 0.04}, "gap_eV": {"r²SCAN+rVV10": 1.95, "HSE06-D3(BJ)": 2.41}, "dipole_e_Å": 0.16}]}, "structures": {"about": "Positions in Å of the reacting groups and the atoms that hold them, with the vacuum along +z. The slab is periodic in its plane, so two bonded atoms may be printed a cell apart. The minima and saddles are r²SCAN+rVV10's.", "the path's start": "Si11 8.75 7.69 14.58; Si12 10.97 7.69 15.19; Si23 7.79 5.72 13.77; Si24 11.42 5.81 13.80; Si27 7.79 9.65 13.77; Si28 11.42 9.56 13.80; Se159 8.65 6.93 18.77; H160 9.85 7.20 17.97; H161 8.90 5.49 18.71", "the path's end": "Si11 8.39 7.69 14.96; Si12 10.81 7.69 14.99; Si23 7.79 5.76 13.75; Si24 11.42 5.77 13.77; Si27 7.80 9.62 13.75; Si28 11.42 9.61 13.77; Se159 7.40 7.86 17.03; H160 11.32 7.69 16.39; H161 7.75 6.49 17.43"}, "run_times": ["relaxations with the learned potential PET-MAD and D3(BJ) (158 atoms): 36 s on 8 vCPUs (Intel Xeon).", "search for the step's paths with the learned potential PET-MAD and D3(BJ) (161 atoms): 2,875 s on 16 vCPUs (Intel Xeon).", "r²SCAN+rVV10 relaxation in our DFT code, with the learned potential PET-MAD choosing the steps, 4 runs (158 to 161 atoms): 59 to 378 s each on 16 vCPUs (AMD EPYC, Intel Xeon).", "r²SCAN+rVV10 single point in our DFT code, with a search for lower electronic states, 6 runs (158 to 161 atoms): 126 to 201 s each on 16 vCPUs (AMD EPYC).", "r²SCAN+rVV10 relaxation of a molecule in our DFT code, with the learned potential PET-MAD choosing the steps (3 atoms): 20 s on 8 vCPUs (AMD EPYC).", "r²SCAN+rVV10 single point of a molecule in our DFT code, with a search for lower electronic states (3 atoms): 17 s on 8 vCPUs (AMD EPYC).", "r²SCAN+rVV10 search for saddles and their ends in our DFT code, with the learned potential PET-MAD choosing the steps (161 atoms): 878 s on 16 vCPUs (AMD EPYC).", "rev-vdW-DF2 single point of a molecule in our DFT code, with a search for lower electronic states (3 atoms): 12 s on 8 vCPUs (AMD EPYC).", "RPBE single point of a molecule in our DFT code, with a search for lower electronic states (3 atoms): 6 s on 8 vCPUs (AMD EPYC).", "HSE06-D3(BJ) single point of a molecule in our DFT code, with a search for lower electronic states (3 atoms): 12 s on 8 vCPUs (AMD EPYC).", "rev-vdW-DF2 single point in our DFT code, with a search for lower electronic states (158 atoms): 59 s on 16 vCPUs (AMD EPYC).", "RPBE single point in our DFT code, with a search for lower electronic states (158 atoms): 40 s on 16 vCPUs (AMD EPYC).", "HSE06-D3(BJ) single point in our DFT code, with a search for lower electronic states (158 atoms): 22 s on one H200.", "rev-vdW-DF2 single points on 2 structures in our DFT code, with a search for lower electronic states (161 atoms): 156 s on 16 vCPUs (AMD EPYC).", "RPBE single points on 2 structures in our DFT code, with a search for lower electronic states (161 atoms): 194 s on 16 vCPUs (Intel Xeon).", "HSE06-D3(BJ) single points on 2 structures in our DFT code, with a search for lower electronic states (161 atoms): 2,646 s on 16 vCPUs (Intel Xeon 6975P-C).", "r²SCAN+rVV10 force constants by finite differences in our DFT code, 3 runs (158 to 161 atoms): 404 to 1,175 s each on 16 vCPUs (AMD EPYC, Intel Xeon, Intel Xeon 6975P-C).", "r²SCAN+rVV10 force constants by finite differences in our DFT code (3 atoms): 35 s on 8 vCPUs (AMD EPYC).", "single points of a molecule or a capped cluster in HSE06-D3(BJ), ωB97M-V, r²SCAN+rVV10, in a triple-zeta basis, in our DFT code, 4 runs (3 to 24 atoms): 4 to 114 s each on 8 vCPUs (AMD EPYC, Intel Xeon).", "CCSD(T) of a molecule or a capped cluster in a triple-zeta basis, with MP2 in a quadruple-zeta one, in our DFT code, 3 runs (21 to 24 atoms): 63 to 288 s each on 32 vCPUs (AMD EPYC, AMD EPYC 9755, Intel Xeon).", "CCSD(T) of a molecule or a capped cluster in a triple-zeta basis, with MP2 in a quadruple-zeta one, in our DFT code (3 atoms): 5 s on 8 vCPUs (AMD EPYC)."]}